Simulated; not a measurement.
{"formula": "Li2GaAlSi2O8·2H2O", "space_group": "P2_1", "property": "Bader charges", "method": {"name": "r²SCAN, with Bader's analysis of the density", "program": "our DFT code", "known_error": "In our tests on over 100 crystals, our DFT code's and VASP's mean charges of an element differed by 0.01 e in the median, and by about 0.3 e at most, in perchlorates, where our DFT code's match a calculation with all the electrons."}, "notes": ["Sites are numbered by element in the order of the structure's list, and are given only where an element's atoms differ by 0.05 e or more.", "A Bader charge is not an oxidation state: in a salt it's usually smaller, and in an alloy it also counts how the atoms share the space.", "Our own script averages the atoms' charges, and gives any maximum of the density on a bond between two like atoms of a non-metal or metalloid to those atoms.", "The remaining notes are on the crystal's structure and ground state.", "The gap in r²SCAN is typically 20 to 30% too narrow, by our tests."], "structure": {"cell": {"a": 8.148, "b": 4.983, "c": 10.566, "beta": 90.06}, "sites": [["Li", "2a", 0.1787, 0, 0.3085], ["Li", "2a", 0.314, 0.9974, 0.8114], ["Ga", "2a", 0.4161, 0.4942, 0.6531], ["Al", "2a", 0.0833, 0.4909, 0.1543], ["H", "2a", 0.0453, 0.878, 0.5163], ["H", "2a", 0.1675, 0.1278, 0.5191], ["H", "2a", 0.3309, 0.1165, 0.028], ["H", "2a", 0.454, 0.8705, 0.0194], ["Si", "2a", 0.1254, 0.4897, 0.8579], ["Si", "2a", 0.3704, 0.4915, 0.3549], ["O", "2a", 0.0425, 0.8315, 0.1832], ["O", "2a", 0.0764, 0.0442, 0.4743], ["O", "2a", 0.1017, 0.8083, 0.8282], ["O", "2a", 0.1642, 0.4297, 0.0051], ["O", "2a", 0.2234, 0.3737, 0.2671], ["O", "2a", 0.2771, 0.371, 0.7751], ["O", "2a", 0.3259, 0.4169, 0.5003], ["O", "2a", 0.3873, 0.813, 0.33], ["O", "2a", 0.4177, 0.0348, 0.9783], ["O", "2a", 0.455, 0.8507, 0.6838]], "relaxed_in": "r²SCAN", "starting_structure": "a calculated one from the Materials Project"}, "values": {"mean_charges_e": {"Li": 0.9, "Ga": 2.01, "Al": 2.58, "H": 0.62, "Si": 3.33, "O": -1.55}, "charges_of_unlike_sites_e": {"O1": -1.71, "O2": -1.27, "O3": -1.71, "O4": -1.69, "O5": -1.7, "O6": -1.56, "O7": -1.53, "O8": -1.56, "O9": -1.26, "O10": -1.56}, "mean_basin_volumes_Å3": {"Li": 3.0, "Ga": 8.7, "Al": 3.5, "H": 2.4, "Si": 2.8, "O": 18.1}}, "ground_state": {"method": "r²SCAN", "program": "our DFT code", "energy_above_hull_meV_per_atom": 8, "magnetic_order": "none"}, "run_times": {"this_property": ["Our DFT code, r²SCAN single point with Bader charges (40 atoms, 96 k-points): 23 s on 16 vCPUs (Intel Xeon)."]}}